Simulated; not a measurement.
{"formula": "BaCa2SbAs", "space_group": "P4mm", "property": "orbital make-up of the electronic states", "method": {"name": "r²SCAN+rVV10, with Löwdin's projections of the states", "program": "our DFT code", "known_error": "In our tests on 61 crystals, our DFT code and VASP agreed within 0.05 eV on a centre and 1 point on a share nine times in ten, but another choice of orbitals often changes a share by 10 to 60% of itself, and typically moves a centre by 0.1 eV, or by 0.3 for an early metal's d and 0.7 for a metal's p."}, "notes": ["Our DFT code projects the states on free atoms' orbitals, made orthogonal by Löwdin's method, and our own script averages over energy, so counts and shares are approximate.", "A shell's centre is the mean energy of the middle 80% of its filled states, over all its element's atoms, and its marks are the means around their 10% and 90% points. Its count includes its share of the bonds, so a formally empty shell has one too.", "Energies are from the valence-band top, and states are counted down to −17 eV. A shell may have gaps between its marks, so its centre is a mean and needn't be a level. Weight in a distant band can pull a mark far out, and the centre too.", "The shares of the highest filled and the lowest empty state are means over any states that are degenerate with them. Those within 0.3 eV can differ, since a flatter band nearby can outweigh that state.", "The rest of the states lies in shells that aren't named, such as most elements' outer s, or in no orbital, as between the atoms. Most metals' empty p shells aren't projected on, so their neighbours' counts and shares take in part of that weight.", "The empty d shells of Ba and Ca are projected on for the shares, and not for the counts.", "The d shells of Ba and Ca are wide enough to take in part of the neighbours' states, so their weight in the filled states can be too high.", "These states are calculated without spin–orbit coupling, which would split Ba 5p and Sb 5p.", "The remaining notes are on the crystal's structure and ground state.", "The gap in r²SCAN+rVV10 is typically 20 to 30% too narrow, by our tests."], "values": {"filled_shells": {"Ba 5p": {"electrons_per_atom": 6.0, "centre_eV": -13.26, "lower_mark_eV": -13.3, "upper_mark_eV": -13.2}, "Sb 5s": {"electrons_per_atom": 1.8, "centre_eV": -7.51, "lower_mark_eV": -7.6, "upper_mark_eV": -7.3}, "Sb 5p": {"electrons_per_atom": 4.9, "centre_eV": -0.59, "lower_mark_eV": -1.6, "upper_mark_eV": -0.2}, "As 4s": {"electrons_per_atom": 1.8, "centre_eV": -8.97, "lower_mark_eV": -9.1, "upper_mark_eV": -8.7}, "As 4p": {"electrons_per_atom": 5.0, "centre_eV": -0.84, "lower_mark_eV": -1.7, "upper_mark_eV": -0.3}}, "shares_within_0.3_eV_of_the_valence_band_top_percent": {"Sb 5p": 56, "As 4p": 19, "Ca 3d": 16, "Ba 5d": 6, "the rest": 3}, "shares_within_0.3_eV_of_the_conduction_band_bottom_percent": {"Ba 5d": 68, "Ca 3d": 17, "Sb 5p": 1, "Sb 5s": 1, "As 4p": 1, "the rest": 12}, "shares_of_the_highest_filled_state_percent": {"Sb 5p": 61, "Ca 3d": 18, "As 4p": 18, "Sb 5s": 1, "the rest": 2}, "shares_of_the_lowest_empty_state_percent": {"Ba 5d": 74, "Ca 3d": 16, "the rest": 11}}, "structure": {"cell": {"a": 5.236, "c": 7.182}, "sites": [["Ba", "1a", 0, 0, 0], ["Ca", "2c", 0.5, 0, 0.4251], ["Sb", "1b", 0.5, 0.5, 0.1577], ["As", "1a", 0, 0, 0.5668]], "relaxed_in": "r²SCAN+rVV10", "starting_structure": "a calculated one from the Alexandria database"}, "ground_state": {"method": "r²SCAN+rVV10", "program": "our DFT code", "energy_above_hull_meV_per_atom": 120, "magnetic_order": "none"}, "notes_on_the_results": {"notes": ["The highest energy at which Ba 5p holds most of the states is −13.20 eV, and the next band begins 3.95 eV above that."]}, "run_times": {"this_property": ["Our DFT code, r²SCAN+rVV10 single point with density of states, 2 runs (5 atoms, 100 k-points, 968-point k-mesh for the density of states): 11 to 14 s each on 16 vCPUs (AMD EPYC).", "Of these, the runs added for the analysis of the shells used 2.9 vCPU-minutes.", "Of these, the runs added for the analysis of the band edges used 3.7 vCPU-minutes."]}}